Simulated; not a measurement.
{"formula": "KYCdCl6", "space_group": "P-31c", "property": "spin–orbit splittings at the band edges", "method": {"name": "r²SCAN with spin–orbit coupling", "program": "dft", "known_error": "In our tests on 11 semiconductors with no atom heavier than tellurium, r²SCAN's split-off energies were typically 5% under the measured ones (in Carrier and Wei, arXiv:cond-mat/0403409), while its gaps are usually too narrow, and its spin splittings have had only one test against measurement (Sakano et al., arXiv:1205.3005)."}, "notes": ["The bands, and so the gap, were made self-consistent with spin–orbit coupling, with no atom moved.", "The crystal has an inversion, which with time reversal keeps every level twofold, so no band's spins are split.", "The remaining notes are on the crystal's structure and ground state.", "The gap of a halide in r²SCAN+rVV10 is typically 25 to 35% too narrow, by our tests."], "structure": {"cell": {"a": 6.84, "c": 13.135}, "sites": [["K", "2b", 0, 0, 0], ["Y", "2c", "1/3", "2/3", 0.25], ["Cd", "2d", "2/3", "1/3", 0.25], ["Cl", "12i", -0.0011, 0.3687, 0.1354]], "relaxed_in": "r²SCAN+rVV10", "starting_structure": "a calculated one from the Alexandria database"}, "values": {"r²SCAN_gap_without_the_coupling_eV": 4.98, "r²SCAN_gap_with_the_coupling_eV": 4.96, "valence_top_at": "Γ", "conduction_bottom_at": "Γ", "valence_spin_splitting_meV": 0, "valence_spin_splitting_coefficient_α_eV_Å": 0, "conduction_spin_splitting_meV": 0, "conduction_spin_splitting_coefficient_α_eV_Å": 0}, "ground_state": {"method": "r²SCAN+rVV10", "program": "dft", "energy_above_hull_meV_per_atom": 24, "magnetic_order": "none"}, "notes_on_the_results": {"notes": ["Without the coupling, neither edge is a threefold level that lies clear of the other bands, so no split-off energy is given."]}, "run_times": {"this_property": ["r²SCAN single point, 2 runs (18 atoms): 17 s (32 k-points) and 18 s (75 k-points) on 4 vCPUs (AMD EPYC).", "r²SCAN single point with band energies (18 atoms, 32 k-points, bands at 24 k-points): 8 s on 16 vCPUs (AMD EPYC).", "r²SCAN single point with band energies (18 atoms, 32 k-points, bands at 16 k-points): 19 s on 4 vCPUs (Intel Xeon).", "r²SCAN+SOC single point with band energies (18 atoms, 32 k-points, with a search for the band edges over many further k-points): 16 s on 16 vCPUs (AMD EPYC).", "Together these used 10 vCPU-minutes."]}}